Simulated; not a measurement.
{"formula": "MgMn2Pd3", "space_group": "P2/m", "property": "relaxed structure and formation energy", "method": {"name": "r²SCAN", "program": "dft", "known_error": "On magnetic metals in our tests, it missed measured formation enthalpies by 0.08 eV per atom and volumes by 2% on average. Its competing phases and elements may have used any of our builds. Put on one zero, their energies agreed within 0.13 meV per atom in nine of ten, but about one magnetic run in fifty ended in another state."}, "notes": ["A learned potential took the relaxation's first steps, and DFT finished it. No distortion of lower symmetry was looked for, except any that an order of spins or orbitals brings, so the crystal may be unstable against one.", "The hull is built from a list of measured and predicted phases of these elements, in the same method. Most of those were relaxed by a learned potential and then loosely by DFT, which in a few left the potential's cell as it was.", "In our tests the cohesive energies of 22 transition metals missed by 0.4 eV per atom on average, and a compound carries its elements' errors in proportion.", "The states at the Fermi level are averaged over about 0.1 eV.", "A label such as Pd1 counts that element's sites, in the structure's order.", "The formation energy is relative to hcp Mg, antiferromagnetic δ-Mn (lower in r²SCAN than its usual form) and fcc Pd (ferromagnetic in r²SCAN, unlike the real metal; the moments lower that metal by about 10 meV per Pd atom).", "Our list of phases has no other structure of this formula, so none was compared.", "r²SCAN can give a metal moments that are too large, or that the real one lacks, and can choose the wrong order.", "r²SCAN's large moments on Mn made several metals' volumes over 5% too large in our tests."], "values": {"formation_energy_eV_per_atom": -0.582, "energy_above_hull_meV_per_atom": 20, "cohesive_energy_eV_per_atom": 3.99, "band_gap_eV": 0.0, "states_at_fermi_level_per_eV_per_atom": 0.19, "unenhanced_sommerfeld_coefficient_mJ_per_K2_per_mol_of_atoms": 0.44, "density_g_per_cm3": 8.34, "volume_Å3_per_atom": 15.05, "magnetic_order": "antiferromagnetic", "kind_of_order_is_decided_in_this_method": true, "net_moment_μB_per_formula_unit": 0.0, "dimensions_of_bonding": 3, "is_polar": false, "nearest_neighbours_Å": {"Mg–Pd": 2.71, "Mn–Pd": 2.71}, "neighbours": {"Mg": "8 Pd (4 at 2.71 and 4 at 2.72 Å), 2 Mg at 2.92 Å and 2 Mn at 3.00 Å [cuboctahedron]", "Mn": "8 Pd (4 at 2.71 and 4 at 2.72 Å), 3 Mn (1 at 2.82 and 2 at 2.92 Å) and 1 Mg at 3.00 Å [cuboctahedron]", "Pd1": "4 Mg at 2.71 Å, 4 Mn at 2.72 Å and 4 Pd (2 at 2.92 and 2 at 2.99 Å) [cuboctahedron]", "Pd2": "6 Mn (4 at 2.71 and 2 at 2.72 Å), 2 Mg at 2.72 Å and 4 Pd (1 at 2.84, 2 at 2.92 and 1 at 2.99 Å) [cuboctahedron]"}, "lowest_mixture_of_other_formulas": [{"formula": "MnPd", "space_group": "P4/mmm", "share_of_atoms": 0.667, "formation_energy_eV_per_atom": -0.544, "structure_is_from": "the Materials Project"}, {"formula": "MgPd", "space_group": "Pm-3m", "share_of_atoms": 0.333, "formation_energy_eV_per_atom": -0.717, "structure_is_from": "the Materials Project"}], "energy_above_that_mixture_meV_per_atom": 20}, "structure": {"cell": {"a": 4.578, "b": 2.919, "c": 6.846, "beta": 99.19}, "sites": [["Mg", "1a", 0, 0, 0], ["Mn", "2m", 0.3485, 0, 0.6637], ["Pd", "1e", 0.5, 0.5, 0], ["Pd", "2n", 0.1536, 0.5, 0.3357]], "relaxed_in": "r²SCAN", "before_relaxation": {"source": "a calculated one from the Alexandria database", "space_group": "Cmmm", "cell": {"a": 4.255, "b": 12.737, "c": 3.41}, "sites": [["Mg", "2a", 0, 0, 0], ["Mn", "4i", 0, 0.3326, 0], ["Pd", "2c", 0.5, 0, 0.5], ["Pd", "4j", 0, 0.169, 0.5]]}}, "notes_on_the_results": {"notes": ["The crystal's relaxation began in space group Cmmm with 6 atoms in the primitive cell, and didn't keep that symmetry.", "Its electrons could fill whole bands, but these overlap the next by at least 0.77 eV."]}, "run_times": {"relaxation_and_ground_state": ["The learned potential PET-OMat, first guess at the structure, which DFT may not use (6 atoms): 9 s on 4 vCPUs (AMD EPYC).", "r²SCAN single point, 18 runs (spin-polarised): from 10 s (6 atoms, 96 k-points) to 35 s (6 atoms, 972 k-points) on 4 vCPUs (AMD EPYC), summing to 5.4 min.", "r²SCAN single point, 21 runs (12 atoms, spin-polarised): from 9 s (243 k-points, light settings) to 26 s (486 k-points) on 16 vCPUs (AMD EPYC), summing to 5.0 min.", "r²SCAN relaxation, 12 runs (spin-polarised): from 12 s (6 atoms, 432 k-points, 5 steps) to 90 s (12 atoms, 240 k-points, 20 steps) on 16 vCPUs, summing to 5.9 min.", "r²SCAN single point with band energies (12 atoms, 486 k-points, bands at 320 k-points, spin-polarised): 41 s on 16 vCPUs (AMD EPYC).", "Together these used 3.5 vCPU-hours."]}}